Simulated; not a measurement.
{"property": "capture of carriers at a defect's level", "host": "bixbyite Y₂O₃", "formula": "Y2O3", "space_group": "Ia-3", "defect": "Cu on a site of Y", "symbol": "Cu_Y", "level": "(0/-1)", "lies_on": "site 2 of Y's 2 kinds (6 O at a mean 2.28 Å in the crystal)", "method": "Every value is calculated by DFT, and not measured, in our plane-wave PAW DFT code. Each is under its method's name: the screened hybrid HSE06; DD-r²SCAN, which is r²SCAN with a share of 1/ε∞ = 0.267 of unscreened exact exchange; the middle-range hybrid HISS; or plain r²SCAN, whose gap is too narrow. The cell has 160 sites, on r²SCAN's lattice, with one mean-value k-point and smooth cutoffs centred on 510 eV (HSE06 and HISS) and 540 eV (DD-r²SCAN and r²SCAN). Each charge's start came from a search of many sites, shapes and spins in r²SCAN and HSE06. HSE06 relaxed those starts. To find two states that a downhill path joins, one charge's structure is then given the other charge and relaxed. Each method relaxed both states at those spins, and followed each along the line through the minima, with closed shells kept unpolarised. Lower electronic states were searched for at both minima's structures, and not at the other points. The points take a looser SCF tolerance than the default, which moved a test's energy by under 0.2 meV. Where the carrier leaves its orbital on the defect, the difference of the two curves is extended as a straight line. Levels have Kumagai and Oba's correction (Phys. Rev. B 89, 195205), and count from that method's own band edges. The ions beyond the cell are added, as a second vibration that a point charge displaces, to the relaxation energies, Huang–Rhys factors, light, barriers and cross-sections. Cross-sections follow Alkauskas, Yan and Van de Walle (Phys. Rev. B 90, 075202), on each method's anharmonic curves. All take HSE06's electron–phonon coupling with the bands within 26 meV of the edge, uncorrected for the cell's charge, and a point charge's Sommerfeld factor at HSE06's harmonic mean mass. That analysis is by our own code. There is no spin–orbit coupling, dispersion term, vibrational entropy or narrowing of the gap by vibrations.", "lab_check": {"result": "This kind missed most of the marks that were set before it was compared with measurements. Only its levels passed. The figures are HSE06's, mostly for Si, Ge and GaN, and no gate oxide or silicon nitride was checked.", "levels": "Passed in HSE06 and DD-r²SCAN, and missed in the other two. 55 of 57 were found, and missed by 0.13 eV on average (10% of the gap), and by up to 0.67. DD-r²SCAN's missed by 0.13, HISS's by 0.18 and r²SCAN's by 0.28. Differences within a host missed by 0.14 eV, which is 90% of their mean size, though those over 0.2 eV had the right sign in 93% of pairs. The only three in oxides (Ga₂O₃ and ZnO) were all about 0.4 eV too shallow (34 to 71% of their depth). HSE06's gaps of GaN and AlN are 8% too narrow, and the other hybrids' 5 to 16% too wide. Oxides' gaps may be further off.", "relaxation_energies": "Missed. 20 were too large by 0.17 eV on average (53% of the measured mean), as an offset and not a factor, and the other hybrids' were larger still. In GaN about 0.07 eV of that comes from how the measured ones are defined. Changes within a host were good to 28%, and those over 0.1 eV had the right sign in 96% of pairs. Ten phonon energies were 37% too low, largely as they leave out the ions beyond the cell.", "light": "Missed. All 16 energies were too low, by 0.45 eV on average (17%; DD-r²SCAN's missed by 12% and HISS's by 11%) and by up to 1.3 in ZnO, though changes over 0.2 eV within a host all had the right sign. Ten widths in GaN were within 11% on average, but their order was unreliable.", "cross_sections": "Missed badly. 30 of 44 got a value. The 16 that release under three times their relaxation energy were off by a median factor of 10, and by up to 10⁵. The other 14 were off by a median factor of about 6,000, and by up to 10¹⁰ or more, nearly all too low, as were all 7 at attractive centres.", "barriers": "Missed. The cross-sections' own had a value for only 11, which missed by 0.02 eV on average, or as much as their size. Of the 16 classical barriers on the curves, 8 were under 0.1 eV, and the rest were 0.12 to 2.3 eV. So a high barrier or a small cross-section here doesn't show that the real capture is slow."}, "known_error": "A random sample, of 69 levels of 25 defects, was repeated in HSE06 in a cell about twice as large, at one k-point. In gaps over 2 eV the levels moved by 0.3% of the gap on average, the relaxation energies by 1.5% of their mean and the barriers by 5% of theirs. In narrower gaps those were 1.3%, 7% and 27%, the last mostly in a few cases. Cross-sections typically moved under twofold, but at worst by over 10⁵ (in Ge). By the later, fuller set of those repeats, about one in nine distances between the minima, and one in seven Huang–Rhys factors, moved by 10% or more. Searching 26 crossings in all coordinates changed their barriers by about 20% of their mean, and lowered 5 by over 0.1 eV. In a small cell, VASP's HSE06 repeated 172 sums of the two relaxation energies to 0.3% of their mean in the wider gaps, and to 0.5% in the narrower. In one more it ended in another electronic state, and was 55% higher. A barrier that rests on an extended curve is rough. Searching 47 defects again, with three times the random moves, found a state that was over 0.1 eV lower at 5 of their 154 stable charges (3%), all in oxides.", "definitions": "Q is the mass-weighted distance along the straight line from the higher charge's minimum (x = 0) to the lower's (x = 1). A charge's relaxation energy is its energy at the other's structure above its own minimum. Its phonon energy is from the cell's curvature along Q about that minimum, and its Huang–Rhys factor counts the phonons in its relaxation. A barrier on the curves is the least classical energy at which the two states meet, with the carrier at its band's edge. Tunnelling or a crossing off the line can make a real activation energy far lower, and a repulsive centre's field adds to it. Marcus's is (released − λ)²/4λ, for the mean relaxation energy λ, where the two are within twofold. A capture is inverted if it releases more than the final charge's relaxation energy. Light's energies are vertical ones, between the level and that band's edge. They're given where they lie in the gap and both charges keep the carrier on the defect, and don't show that it glows. A width is at half height, for a Gaussian. It takes one vibration along the line for all those in the cell, and so is narrower than they would give wherever soft and stiff ones both take part. A cross-section is for direct capture by many phonons alone, into one final structure, and is the coefficient over √(3kT/m), with the density-of-states mass. It leaves out capture through excited or hydrogen-like states, other vibrations, Auger capture and light, so a real one can be far larger. The carrier is taken to be in its band, though many oxides trap holes by themselves. A host's atom between the sites, with an empty site beside it, has sometimes just swung aside by about 1 Å, with its bonds whole. A small v is a vacancy.", "notes_with_values_in_HSE06_unless_they_name_another_method": ["In this host HSE06 traps a hole with no defect, about 0.13 eV from its band's edge. So a defect binds one only by as much as its level is deeper than that.", "Some of these results are doubtful; see the notes after them."], "band_gap_eV": {"HSE06": 5.66, "DD-r²SCAN": 6.82, "HISS": 6.42, "r²SCAN": 4.67}, "level_above_valence_band_eV": {"HSE06": 1.18, "DD-r²SCAN": 1.95, "HISS": 1.76, "r²SCAN": 1.04}, "distance_between_the_minima_u½Å": {"HSE06": 2.68, "DD-r²SCAN": 2.78, "HISS": 2.82, "r²SCAN": 5.74}, "longest_move_of_an_atom_Å": {"HSE06": 0.16, "DD-r²SCAN": 0.16, "HISS": 0.17, "r²SCAN": 0.59}, "part_of_each_relaxation_energy_from_ions_beyond_the_cell_eV": 0.29, "states": [{"charge": 0, "net_spin_μB": 2, "structure_in_HSE06": "One Cu lies 0.58 Å from a 6-fold site of Y, with 4 O at 1.95 to 2.10 Å.", "relaxation_energy_eV": {"HSE06": 0.99, "DD-r²SCAN": 1.22, "HISS": 1.3, "r²SCAN": 0.91}, "phonon_energy_meV": {"HSE06": 31, "DD-r²SCAN": 32, "HISS": 32, "r²SCAN": 23}, "Huang_Rhys_factor": {"HSE06": 27.0, "DD-r²SCAN": 33.0, "HISS": 35.0, "r²SCAN": 31.0}}, {"charge": -1, "net_spin_μB": 1, "relaxation_energy_eV": {"HSE06": 1.24, "DD-r²SCAN": 1.33, "HISS": 1.38, "r²SCAN": 1.26}, "phonon_energy_meV": {"HSE06": 35, "DD-r²SCAN": 35, "HISS": 35, "r²SCAN": 17}, "Huang_Rhys_factor": {"HSE06": 31.0, "DD-r²SCAN": 34.0, "HISS": 35.0, "r²SCAN": 60.0}}], "electron_capture": {"reaction": "Cu_Y(0) + e⁻ → Cu_Y(-1)", "centre": "neutral", "energy_released_eV": {"HSE06": 4.48, "DD-r²SCAN": 4.87, "HISS": 4.66, "r²SCAN": 3.63}, "barrier_rests_on_an_extended_curve_in": "HSE06", "barrier_on_the_curves_eV": {"r²SCAN": "not found, as too few points count"}, "Marcus's_barrier_eV": {"HSE06": "over 2.5", "DD-r²SCAN": "over 2.5", "HISS": 2.07, "r²SCAN": 1.48}, "emitted_light_eV": {"HSE06": 3.24, "DD-r²SCAN": 3.53, "HISS": 3.29, "r²SCAN": 2.36}, "its_width_at_0_K_eV": {"HSE06": 0.54, "DD-r²SCAN": 0.56, "HISS": 0.56, "r²SCAN": 0.42}, "absorbed_light_that_frees_the_carrier_eV": {"HSE06": 5.47, "DD-r²SCAN": 6.09, "HISS": 5.96, "r²SCAN": 4.54}, "doubts_on_the_cross_section": "In HSE06 the capture releases over three times its relaxation energy, where one vibration gives far too little, and other routes usually take over. The coupling along the line is very weak, as it is where symmetry forbids it, so other vibrations, or a band just past the edge, may carry the capture.", "direct_multiphonon_cross_section_at_300_K_cm²": {"HSE06": "under 1e-24", "DD-r²SCAN": "under 1e-24", "HISS": "under 1e-24"}, "in_HSE06": {"coupling_eV_per_u½Å": 0.0, "coupling_taken_at": "Cu_Y(0)", "Sommerfeld_factor_at_300_K": 1.0}}, "hole_capture": {"reaction": "Cu_Y(-1) + h⁺ → Cu_Y(0)", "centre": "attractive", "energy_released_eV": {"HSE06": 1.18, "DD-r²SCAN": 1.95, "HISS": 1.76, "r²SCAN": 1.04}, "barrier_rests_on_an_extended_curve_in": "HSE06, DD-r²SCAN, HISS and r²SCAN", "barrier_on_the_curves_eV": {"HSE06": 0.01, "HISS": 0.05, "r²SCAN": 0.01}, "Marcus's_barrier_eV": {"HSE06": 0.0, "DD-r²SCAN": 0.09, "HISS": 0.03, "r²SCAN": 0.0}, "emitted_light_eV": {"HSE06": 0.19, "DD-r²SCAN": 0.73, "HISS": 0.46, "r²SCAN": 0.13}, "its_width_at_0_K_eV": {"DD-r²SCAN": 0.5}, "absorbed_light_that_frees_the_carrier_eV": {"HSE06": 2.42, "DD-r²SCAN": 3.28, "HISS": 3.14, "r²SCAN": 2.31}, "doubts_on_the_cross_section": "A value over 1.5e-14 cm² passes what s-wave scattering allows at 300 K, so it only shows that the capture is very fast.", "direct_multiphonon_cross_section_at_300_K_cm²": {"HSE06": 3e-14, "DD-r²SCAN": 1.1e-15, "HISS": 1e-14}, "its_range_among_the_hybrids_in_decades": 1.4, "in_HSE06": {"coupling_eV_per_u½Å": 0.0065, "coupling_taken_at": "Cu_Y(0)", "Sommerfeld_factor_at_300_K": 20.0, "coefficient_at_300_K_cm³_per_s": 2.1e-07, "cross_section_cm²": {"150 K": 6.3e-14, "450 K": 1.9e-14}, "its_activation_energy_near_300_K_eV": -0.03}}, "agreement_between_methods": {"the_level_lies": {"in the gap's lower half": "HSE06, DD-r²SCAN, HISS and r²SCAN"}, "the_lower_barrier_on_the_curves_is": {"the hole's": "HSE06, DD-r²SCAN and HISS"}, "the_electron's_capture_is": {"inverted": "HSE06, DD-r²SCAN, HISS and r²SCAN"}, "the_hole's_capture_is": {"inverted": "HSE06, DD-r²SCAN, HISS and r²SCAN"}, "range_of_λ_among_the_hybrids_as_percent_of_its_mean": 18}, "atoms_in_HSE06": {"orbital_that_takes_the_carrier": "By Löwdin's projections at x = 0.5 and one k-point, which can make like atoms differ, it has 66% on O6 (mostly p) and 8% on O9 (mostly p), and 2% on the half of the atoms that is furthest from the defect.", "bonds_and_near_distances_that_change_most_Å_from_0_to_-1": ["O6–Y1 2.373 → 2.192", "O6–Y2 2.331 → 2.177", "Y1–O8 2.222 → 2.351", "O10–Y3 2.258 → 2.379", "O6–Y3 2.283 → 2.173", "Y2–O7 2.220 → 2.322"], "columns": "atom | place at x = 0, in Å from the defect's middle | move to x = 1, in Å | moments at x = 0 and 1, in μB | Bader charges likewise", "nearest_atoms": ["Cu1 | 0.00 0.00 0.00 | 0.01 -0.03 0.00 | 0.74 0.74 | 1.20 1.21", "O1 | 1.39 0.54 1.26 | 0.00 0.01 0.01 | 0.06 0.06 | -1.41 -1.41", "O2 | -1.06 0.81 -1.52 | 0.01 0.05 0.00 | 0.07 0.04 | -1.41 -1.43", "O3 | 1.16 -1.38 -1.02 | 0.07 0.02 0.03 | 0.10 0.06 | -1.41 -1.42", "O4 | -1.38 0.94 1.28 | 0.00 0.00 0.00 | 0.08 0.07 | -1.42 -1.43", "O5 | -1.24 -2.04 1.90 | 0.00 0.00 0.03 | 0.02 0.00 | -1.44 -1.45", "O6 | -1.73 -2.21 -1.25 | 0.01 0.04 -0.03 | 0.79 0.00 | -0.91 -1.46", "Y1 | -2.60 -0.44 -2.57 | 0.04 -0.09 0.10 | 0.01 0.00 | 2.25 2.24", "Y2 | 0.12 -2.77 -2.56 | -0.10 0.03 0.09 | 0.01 0.00 | 2.23 2.23", "Y3 | -2.60 -3.19 0.62 | 0.05 0.07 -0.13 | 0.00 0.00 | 2.22 2.23", "O7 | 1.70 -1.97 -3.90 | -0.01 0.01 0.01 | 0.00 0.00 | -1.49 -1.50", "O8 | -3.63 1.00 -3.91 | 0.00 -0.01 0.01 | 0.00 0.00 | -1.49 -1.49", "O9 | -3.59 -4.28 -1.14 | -0.07 -0.08 0.00 | 0.07 0.00 | -1.45 -1.49", "O10 | -4.08 -4.44 1.77 | 0.01 0.01 -0.02 | 0.00 0.00 | -1.49 -1.49"]}, "curves_in_HSE06": {"columns": "x | Q in u½Å | the cell's energy in eV above its own minimum, of Cu_Y(0) | of Cu_Y(-1). Brackets mark a point that the curve leaves out, as one charge's electrons are changing their state there or before it, and a dash one that wasn't obtained.", "points": ["-1.78 | -4.77 | 2.605 | (6.520)", "-1.31 | -3.51 | 1.402 | 4.660", "-0.86 | -2.30 | 0.601 | 3.091", "-0.42 | -1.13 | 0.143 | 1.852", "0.00 | 0.00 | 0.000 | 0.945", "0.25 | 0.67 | 0.050 | 0.542", "0.50 | 1.34 | 0.196 | 0.246", "0.75 | 2.01 | 0.425 | 0.063", "1.00 | 2.68 | (0.695) | 0.000", "1.38 | 3.68 | (1.063) | 0.150", "1.74 | 4.67 | – | 0.615", "2.11 | 5.63 | – | 1.418", "2.47 | 6.61 | – | 2.621"]}, "host_crystal": {"primitive_cell_Å": ["5.3045 5.3045 5.3045", "5.3045 -5.3045 -5.3045", "-5.3045 5.3045 -5.3045"], "supercell_matrix": [[-1, 1, 0], [0, -1, 1], [1, 2, 1]], "nearest_image_Å": 15, "means_over_directions_in_r²SCAN": {"optical_permittivity": 3.75, "static_permittivity": 12.8, "mean_longitudinal_optical_phonon_meV": 74}, "masses_of_one_band_and_valley_in_HSE06": {"electron": {"density_of_states": 0.52, "harmonic_mean": 0.52}, "hole": {"density_of_states": 2.9, "harmonic_mean": 2.5}}}, "notes_on_the_results": {"notes_with_values_in_HSE06_unless_they_name_another_method": ["This Cu_Y(0) lies 0.23 eV above the lowest that was found at that charge, which lies on site 1 of Y's 2 kinds (6 O at a mean 2.28 Å in the crystal). The level between the two charges' lowest states, which needs a change of site, is at 1.42 eV from the valence band's edge.", "In HSE06 the carrier changes its orbital on the defect between the minima. The curves keep to one orbital, so barriers beyond that change are less sure.", "In r²SCAN an atom ended over 0.25 Å from its start, so the values are for another structure than HSE06's."]}, "run_times": ["HSE06 relaxation and search for lower electronic states in our DFT code, 4 runs (160 atoms): 31 to 57 s each on one H100.", "HSE06 in our DFT code: both charges' relaxations, the points of both curves, and the searches for lower electronic states (160 atoms): 293 s on one H100.", "HSE06 relaxation of the perfect supercell, and band edges in the primitive cell, in our DFT code (160 atoms): 20 s on one H200.", "HSE06 electron–phonon couplings with the band edges in our DFT code (160 atoms): 392 s on one H100.", "DD-r²SCAN in our DFT code: both charges' relaxations, the points of both curves, and the searches for lower electronic states (160 atoms): 407 s on one H100.", "DD-r²SCAN relaxation of the perfect supercell, and band edges in the primitive cell, in our DFT code (160 atoms): 20 s on one H200.", "HISS in our DFT code: both charges' relaxations, the points of both curves, and the searches for lower electronic states (160 atoms): 360 s on one H100.", "HISS relaxation of the perfect supercell, and band edges in the primitive cell, in our DFT code (160 atoms): 37 s on one H200.", "r²SCAN in our DFT code: both charges' relaxations, the points of both curves, and the searches for lower electronic states (160 atoms): 2,338 s on 32 vCPUs (AMD EPYC 9755).", "r²SCAN relaxation of the perfect supercell, and band edges in the primitive cell, in our DFT code (160 atoms): 18 s on 32 vCPUs (AMD EPYC)."]}